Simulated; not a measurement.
{"formula": "KGaSnSe4", "space_group": "I222", "property": "the gap in a hybrid whose share of exact exchange follows the crystal's screening", "method": {"name": "a dielectric-dependent hybrid, starting from the crystal as relaxed in r²SCAN+rVV10", "program": "dft", "run_in": "DD-r²SCANH with spin–orbit coupling", "in_general": "DD-r²SCANH is r²SCAN with a share 1/ε∞ of exact exchange at every range. Elements beyond Ni bring spin–orbit coupling, except beside some lanthanides. Zero-point motion, narrowing wide gaps by up to 1 eV, is omitted. Allowing for both, over 39 solids (Riemelmoser et al., 2026, Nat. Commun. 17, 8323) its mean error was 0.1 eV for gaps under 4.5 eV and 0.4 above. HSE06 rivals it only below 2 eV. The DFT code gives the permittivity and the levels, and our own scripts find the band edges among them.", "caveats": ["This hybrid has no fitted number, but its authors chose r²SCAN as its base by agreement with measured band gaps, and this crystal may have been among those compared.", "The real crystal is tetragonal, of the TlSe type, with Ga and Sn mixed on one site and half its K sites empty. This is an ordered model of it, in I222."]}, "values": {"band_gap_by_DD-r²SCANH_in_eV": 3.14, "excess_of_the_least_direct_gap_over_the_band_gap_by_DD-r²SCANH_in_eV": 0.07, "electronic_permittivity_by_r²SCAN": 5.11}, "structure": {"cell": {"a": 6.434, "b": 8.118, "c": 8.126}, "sites": [["K", "2a", 0, 0, 0], ["Ga", "2c", 0, 0, 0.5], ["Sn", "2d", 0, 0.5, 0], ["Se", "8k", 0.2368, 0.1676, 0.662]], "relaxed_in": "r²SCAN+rVV10", "starting_structure": "a guess, made by ordering the partly filled sites of an entry of the Crystallography Open Database"}, "notes_on_the_results": {"notes": ["The DFT code calculated the crystal as relaxed in r²SCAN+rVV10, with no atom moved, in the dielectric-dependent hybrid DD-r²SCANH, which here is r²SCAN with 19.6% exact exchange at every range.", "That share is the inverse of the electronic permittivity, which by perturbation theory in r²SCAN is 5.11, the mean of the principal values 4.42, 4.42 and 6.49.", "Band gap in DD-r²SCANH, with spin–orbit coupling: 3.14 eV, indirect, from Γ to the zone-boundary point k = (0, 0, 1). The least direct gap is 3.21 eV, at the zone-boundary point k = (0, 0, 1). Without the coupling the band gap is 3.18 eV. Here k is in the reciprocal axes of the conventional cell."]}, "run_times": {"this_calculation": ["r²SCAN DFPT permittivity and Born charges with their ground state (7 atoms, 96 k-points, further k-points of its own for the field's response): 45 s on 16 vCPUs (Intel Xeon).", "r²SCAN-based global hybrid single point with band energies (7 atoms, 45 k-points, bands at 8 k-points): 65 s on 16 vCPUs (AMD EPYC).", "r²SCAN+SOC single point with band energies (7 atoms, 3×3×3 k-mesh, with a search for the band edges over many further k-points): 9 s on 16 vCPUs (Intel Xeon).", "r²SCAN-based global hybrid+SOC single point with band energies (7 atoms, 45 k-points, bands at 2 k-points): 3.6 min on 16 vCPUs (AMD EPYC).", "Together these used 90 vCPU-minutes."]}}